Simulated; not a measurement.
{"formula": "AuVS2", "space_group": "P6_3/mmc", "property": "magnetic ground state among collinear orders", "method": {"name": "r²SCAN", "program": "dft", "known_error": "On insulators without a U in our tests, it told rightly whether a magnet has a net moment or is an antiferromagnet in 124 of 135, missed measured ordered moments by 0.4 μB on average, and gave an order to 9 of 22 that really have none. Its competing phases and elements may have used one too. Put on one zero, their energies agreed within 0.13 meV per atom in nine of ten, but about one magnetic run in fifty ended in another state."}, "notes": ["The moments are spins alone, and a site's is that within a sphere whose radius is about 0.4 of its atom's shortest bond.", "The values with spin–orbit coupling rest on a further run, with no atom moved and the spins started along c. All the others leave it out.", "The ground state's two gaps alone don't show whether spin–orbit coupling has inverted the bands."], "caution": "Some of these results are doubtful; see the notes after them.", "values": {"magnetic_order": "antiferromagnetic", "kind_of_order_is_decided_in_this_method": true, "net_moment_μB_per_formula_unit": 0.0, "site_moments_μB": {"V": [0.79, -0.79], "S": [0.03, -0.03]}, "with_spin_orbit": {"sizes_of_spin_moments_μB": {"V": 0.78}}, "without_it_on_the_same_k_points": {"sizes_of_spin_moments_μB": {"V": 0.79}}, "list_of_orders": [{"order": "the ground state's order (spins opposed in 2/3 of the V–V pairs at 3.22 Å, 2/3 at 5.58 Å and 2/3 at 7.74 Å)", "energy_meV_per_magnetic_atom": -11.5}, {"order": "spins opposed in 2/3 of the V–V pairs at 3.22 Å, 2/3 at 5.58 Å and half at 7.74 Å (0.6 μB on V)", "energy_meV_per_magnetic_atom": -10.4}, {"order": "spins opposed in 2/3 of the V–V pairs at 3.22 Å, 2/3 at 5.58 Å and 1/3 at 7.74 Å (0.6 μB on V)", "energy_meV_per_magnetic_atom": -9.4}, {"order": "spins opposed in 2/3 of the V–V pairs at 3.22 Å, 1/3 at 5.58 Å and 2/3 at 7.74 Å (0.5 μB on V)", "energy_meV_per_magnetic_atom": -2.1}, {"order": "no moments", "energy_meV_per_magnetic_atom": 0}]}, "structure": {"cell": {"a": 3.252, "c": 14.995}, "sites": [["Au", "2a", 0, 0, 0], ["V", "2c", "1/3", "2/3", 0.25], ["S", "4e", 0, 0, 0.1552]], "relaxed_in": "r²SCAN", "starting_structure": "a calculated one from the Alexandria database"}, "ground_state": {"method": "r²SCAN", "program": "dft", "energy_above_hull_meV_per_atom": 0}, "notes_on_the_results": {"notes": ["By their coarse meshes of k-points, the list's energies can be several meV off.", "Spins are opposed in 2/3 of the V–V pairs at 3.25 Å. The spins form alternating (110) layers, 1.6 Å apart.", "This is the lowest state found from ten collinear starts. The list's distances and energies, per V, are from rougher runs with fewer k-points, on the structure relaxed from parallel spins. With the two compared states relaxed and with the full k-points, this state lies 18.1 meV per V below the state without moments.", "In its magnetic order, a distortion strains the crystal by up to 0.4% and shifts atoms by up to 0.02 Å, which is averaged out in the structure that is given.", "A first run with spin–orbit coupling lost most or all of the spin moments, or their order. So the values with the coupling are from a repeat from larger moments, which ended with a free energy 7.0 meV per atom lower. The first runs, with the coupling and without it, were on the DFT code, and the repeats on 0.2.0.", "Calculated moments can open a gap as narrow as this crystal's in one that is really a metal, as r²SCAN's do in TaSe₂, though a real gap may also be wider."]}}